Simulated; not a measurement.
{"formula": "YH3", "space_group": "P-3c1", "property": "orbital make-up of the electronic states", "method": {"name": "r²SCAN, with Löwdin's projections of the states", "program": "our DFT code", "known_error": "In our tests on 61 crystals, our DFT code and VASP agreed within 0.05 eV on a centre and 1 point on a share nine times in ten, but another choice of orbitals often changes a share by 10 to 60% of itself, and typically moves a centre by 0.1 eV, or by 0.3 for an early metal's d and 0.7 for a metal's p."}, "notes": ["Our DFT code projects the states on free atoms' orbitals, made orthogonal by Löwdin's method, and our own script averages over energy, so counts and shares are approximate.", "A shell's centre is the mean energy of the middle 80% of its filled states, over all its element's atoms, and its marks are the means around their 10% and 90% points. Its count includes its share of the bonds, so a formally empty shell has one too.", "Energies are from the valence-band top, and states are counted down to −12 eV, or −17 for Y 4d. A shell may have gaps between its marks, so its centre is a mean and needn't be a level. Weight in a distant band can pull a mark far out, and the centre too.", "The shares of the highest filled and the lowest empty state are means over any states that are degenerate with them. Those within 0.3 eV can differ, since a flatter band nearby can outweigh that state.", "The rest of the states lies in shells that aren't named, such as most elements' outer s, or in no orbital, as between the atoms. Most metals' empty p shells aren't projected on, so their neighbours' counts and shares take in part of that weight.", "The d shell of Y is wide enough to take in part of the neighbours' states, so its weight in the filled states can be too high."], "caution": "The crystal's structure or ground state is in some doubt; see the notes after the results.", "values": {"filled_shells": {"Y 4d": {"electrons_per_atom": 1.9, "centre_eV": -3.72, "lower_mark_eV": -5.3, "upper_mark_eV": -2.4}, "H 1s": {"electrons_per_atom": 1.2, "centre_eV": -4.02, "lower_mark_eV": -6.2, "upper_mark_eV": -2.4}}, "shares_within_0.3_eV_of_the_valence_band_top_percent": {"H 1s": 91, "Y 4d": 7, "the rest": 2}, "shares_within_0.3_eV_of_the_conduction_band_bottom_percent": {"Y 4d": 96, "H 1s": 2, "the rest": 2}, "shares_of_the_highest_filled_state_percent": {"H 1s": 97, "the rest": 2}, "shares_of_the_lowest_empty_state_percent": {"Y 4d": 97, "H 1s": 1, "the rest": 2}}, "structure": {"cell": {"a": 6.333, "c": 6.608}, "sites": [["Y", "6f", 0.3374, 0, 0.25], ["H", "2a", 0, 0, 0.25], ["H", "4d", "1/3", "2/3", 0.1887], ["H", "12g", 0.0315, 0.3526, 0.9091]], "relaxed_in": "r²SCAN", "starting_structure": "a measured one, of the deuterated compound, from the Crystallography Open Database"}, "ground_state": {"method": "r²SCAN", "program": "our DFT code", "energy_above_hull_meV_per_atom": 0, "magnetic_order": "none"}, "notes_on_the_results": {"notes": ["The remaining notes are on the crystal's structure and ground state.", "In r²SCAN, a gap as narrow as this crystal's is often half the real one, or less."]}, "run_times": {"this_property": ["Our DFT code, r²SCAN single point with density of states (24 atoms, 294 k-points, 900-point k-mesh for the density of states): 10 s on 16 vCPUs (AMD EPYC)."]}}